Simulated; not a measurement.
{"formula": "BaCoOS", "space_group": "Cmcm", "property": "phonon spectrum", "method": {"name": "harmonic phonons by finite displacements in r²SCAN", "program": "The DFT code for the forces and phonopy 4.13 for the interpolation, with our own scripts for the force constants and sums", "known_error": "In our tests of r²SCAN on magnetic insulators, mostly with a U, the highest optical frequency at Γ, without any longitudinal shift, was typically 1% from the measured one and at worst 35% (17 crystals), and the entropy, which lacks the spins' part, up to 22% too low (4)."}, "notes": ["The force constants are from frozen waves at 8 distinct wavevectors, on a superlattice that is at least 7 Å across.", "Its magnetic state has less symmetry than its space group, as has any distortion that comes with it, which can split modes, and where it makes two kinds of one named point, the softer is listed.", "The LO–TO splitting is from Born charges and ε∞ found by perturbation theory with PBEsol+U, on the crystal as relaxed in PBEsol+U, with a U of 3.32 eV on Co, so the longitudinal modes and the highest frequency are less sure than the rest.", "The optical frequencies at Γ are without the shift of the longitudinal modes.", "On a superlattice under 10 Å across the displacements may be off by 5% or more, since it has few of the long waves on which they rest.", "The sums over the modes are given whether or not the crystal survives to each temperature, and leave out anharmonicity, thermal expansion and the spins' part.", "An instability between the calculated wavevectors could be missed, as could a weak one to a uniform strain.", "The Debye temperature is that of a Debye spectrum with the same mean frequency, and can lie far from the usual one, which rests on the sound waves.", "The dispersion's lines are in the reciprocal axes of the conventional cell, and run from Γ up to the wave that doubles the primitive cell. A point with * is interpolated, which is least sure for the lowest branches, and can make a real mode imaginary. At ζ = 0 the longitudinal modes have their shift for that direction. On a superlattice under 10 Å across, a low mode with * can be off by half or more, as one was in our test of HfVGe. The moments make some equivalent directions unlike. Each line is only one of those, and its indices don't say which.", "Wavevectors q are in the reciprocal axes of the conventional cell. After ≡ comes the shortest equivalent one.", "The remaining notes are on the crystal's structure and ground state.", "r²SCAN can choose the wrong magnetic order, or give one to a crystal that really has none.", "r²SCAN puts the magnetic metals Cr, Fe and Co too low in energy beside many of their compounds, so this crystal's energy above the hull may be too high."], "caution": "The crystal's structure or ground state is in some doubt; see the notes after the results.", "structure": {"cell": {"a": 3.961, "b": 12.708, "c": 6.089}, "sites": [["Ba", "4c", 0, 0.386, 0.25], ["Co", "4c", 0, 0.0939, 0.25], ["O", "4a", 0, 0, 0], ["S", "4c", 0, 0.6874, 0.25]], "relaxed_in": "r²SCAN", "starting_structure": "a calculated one from the Materials Project"}, "values": {"has_imaginary_modes": false, "highest_frequency_cm-1": 642, "optical_frequencies_at_gamma_cm-1": [72, 83, 92, 99, 116, 129, 132, 162, 182, 199, 201, 203, 209, 238, 264, 291, 291, 313, 319, 467, 619], "highest_longitudinal_frequency_at_gamma_cm-1": 642, "frequencies_at_zone_boundary_cm-1": {"q = (1, 0, 0) ≡ (0, 1, 0)": [46, 66, 66, 72, 91, 101, 103, 110, 121, 123, 166, 183, 188, 198, 204, 217, 239, 257, 308, 309, 322, 323, 468, 635], "q = (0, 0, 1/2)": [55, 55, 59, 59, 105, 105, 119, 119, 137, 137, 183, 183, 193, 193, 196, 196, 273, 273, 282, 282, 316, 316, 594, 594], "q = (1/2, 1/2, 0)": [67, 74, 79, 79, 91, 100, 115, 131, 135, 172, 178, 186, 193, 205, 212, 227, 239, 261, 268, 288, 324, 329, 480, 594], "q = (1, 0, 1/2) ≡ (0, 1, 1/2)": [73, 73, 81, 81, 110, 110, 115, 115, 124, 124, 188, 188, 195, 195, 196, 196, 236, 236, 308, 308, 316, 316, 584, 584], "q = (1/2, 1/2, 1/2)": [76, 76, 93, 93, 105, 105, 136, 136, 142, 142, 180, 180, 188, 188, 236, 236, 249, 249, 273, 273, 324, 324, 550, 550]}, "dispersion_cm-1": {"(ζ, 0, 0)": {"ζ = 0": [0, 0, 0, 72, 83, 92, 99, 129, 132, 132, 162, 182, 199, 201, 209, 238, 239, 264, 291, 291, 319, 355, 467, 619], "ζ = 1/4*": [47, 64, 81, 89, 92, 96, 96, 125, 134, 153, 172, 183, 194, 196, 207, 234, 253, 261, 266, 288, 321, 348, 473, 606], "ζ = 1/2*": [67, 76, 78, 79, 91, 98, 116, 132, 135, 172, 181, 182, 195, 205, 212, 227, 238, 262, 268, 288, 321, 331, 480, 594], "ζ = 3/4*": [54, 58, 71, 73, 91, 98, 101, 125, 136, 157, 171, 180, 196, 200, 210, 234, 243, 252, 278, 294, 327, 328, 474, 611], "ζ = 1": [46, 66, 66, 72, 91, 101, 103, 110, 121, 123, 166, 183, 188, 198, 204, 217, 239, 257, 308, 309, 322, 323, 468, 635]}, "(0, ζ, 0)": {"ζ = 0": [0, 0, 0, 72, 83, 92, 99, 116, 129, 162, 162, 182, 199, 201, 203, 209, 238, 282, 291, 313, 319, 329, 467, 642], "ζ = 1/4*": [15, 21, 28, 73, 81, 94, 99, 116, 128, 158, 163, 182, 198, 199, 203, 211, 238, 276, 296, 312, 319, 328, 468, 641], "ζ = 1/2*": [29, 41, 55, 74, 76, 98, 100, 114, 125, 147, 164, 182, 194, 199, 203, 214, 238, 267, 302, 311, 321, 326, 468, 638], "ζ = 3/4*": [40, 57, 70, 74, 78, 101, 102, 112, 122, 132, 165, 183, 190, 198, 204, 216, 238, 260, 306, 309, 321, 324, 468, 636], "ζ = 1": [46, 66, 66, 72, 91, 101, 103, 110, 121, 123, 166, 183, 188, 198, 204, 217, 239, 257, 308, 309, 322, 323, 468, 635]}, "(0, 0, ζ)": {"ζ = 0": [0, 0, 0, 72, 83, 92, 107, 116, 129, 132, 164, 182, 199, 203, 209, 238, 242, 264, 291, 291, 313, 319, 555, 619], "ζ = 1/8*": [15, 16, 36, 71, 86, 90, 113, 116, 128, 133, 163, 183, 196, 203, 207, 233, 246, 266, 290, 290, 313, 319, 559, 617], "ζ = 1/4*": [31, 31, 65, 69, 87, 95, 117, 125, 126, 134, 162, 187, 191, 201, 202, 222, 255, 270, 287, 288, 313, 318, 568, 613], "ζ = 3/8*": [44, 46, 64, 69, 97, 103, 117, 121, 135, 135, 168, 189, 191, 194, 199, 207, 265, 274, 283, 285, 315, 317, 581, 605], "ζ = 1/2": [55, 55, 59, 59, 105, 105, 119, 119, 137, 137, 183, 183, 193, 193, 196, 196, 273, 273, 282, 282, 316, 316, 594, 594]}}, "density_of_states": {"bin_width_cm-1": 40, "percent_of_modes": [1, 11, 16, 13, 15, 12, 10, 7, 7, 0, 0, 1, 2, 2, 3, 2]}, "mean_frequency_cm-1": 209, "mean_frequency_by_element_cm-1": {"Ba": 94, "Co": 196, "O": 313, "S": 234}, "debye_temperature_of_the_mean_frequency_K": 401, "widest_gap_cm-1": 112, "branch_groups": [{"branches": 22, "range_cm-1": [0, 355], "kinetic_energy_percent": {"Ba": 27, "S": 27, "Co": 27, "O": 19}}, {"branches": 2, "range_cm-1": [467, 642], "kinetic_energy_percent": {"O": 92}}], "zero_point_energy_meV_per_atom": 38.9, "vibrational_free_energy_meV_per_atom": {"50 K": 38, "100 K": 35, "200 K": 18, "298 K": -9, "600 K": -133, "1000 K": -356}, "vibrational_entropy_J_per_K_mol_atoms": {"50 K": 3.1, "100 K": 10.0, "200 K": 22.0, "298 K": 30.6, "600 K": 47.1, "1000 K": 59.6}, "isochoric_heat_capacity_J_per_K_mol_atoms": {"50 K": 6.4, "100 K": 13.9, "200 K": 20.3, "298 K": 22.5, "600 K": 24.2, "1000 K": 24.7}, "isochoric_specific_heat_at_298_K_J_per_g_K": 0.368, "mean_on_site_force_constant_N_per_m": {"Ba": 83, "Co": 163, "O": 120, "S": 114}, "rms_displacement_along_one_axis_at_298_K_Å": {"Ba": 0.092, "Co": 0.085, "O": 0.112, "S": 0.091}, "rms_displacement_along_one_axis_at_0_K_Å": {"Ba": 0.038, "Co": 0.043, "O": 0.067, "S": 0.052}, "rms_displacement_by_axis_at_298_K_Å": {"Ba": {"a": 0.089, "b": 0.095, "c": 0.092}, "Co": {"a": 0.087, "b": 0.083, "c": 0.084}, "O": {"a": 0.124, "b": 0.11, "c": 0.1}, "S": {"a": 0.081, "b": 0.094, "c": 0.098}}}, "ground_state": {"method": "r²SCAN", "program": "dft", "energy_above_hull_meV_per_atom": 15, "magnetic_order": "antiferromagnetic"}, "notes_on_the_results": {"notes": ["The zone's boundary is listed only where a wave doubles the cell. The softest mode there has 51% of its kinetic energy on Ba, 32% on Co and 11% on O, and moves the atoms mostly along c. O moves furthest.", "The forces are those of its calculated antiferromagnetic order at 0 K.", "The remaining notes are on the crystal's structure and ground state.", "Without a U, the gap in r²SCAN of a compound with moments on an open d shell can be several times too narrow."]}, "run_times": {"this_property": ["r²SCAN single point, 70 runs (spin-polarised): from 15 s (16 atoms, 96 k-points) to 57 s (32 atoms, 48 k-points) on 16 vCPUs (AMD EPYC), summing to 45 min.", "PBEsol+U single point, 4 runs (16 atoms, spin-polarised): from 9 s (3×3×3 k-mesh, light settings) to 13 s (36 k-points) on 4 vCPUs (AMD EPYC), summing to 43 s.", "PBEsol+U single point (16 atoms, 120 k-points, spin-polarised): 14 s on 16 vCPUs (AMD EPYC).", "PBEsol+U search for the lowest filling of the orbitals, 2 runs (16 atoms, 12 k-points, spin-polarised, light settings): 6 to 24 s each on 4 vCPUs (AMD EPYC).", "PBEsol+U relaxation (16 atoms, 36 k-points, spin-polarised, 6 steps): 12 s on 16 vCPUs (AMD EPYC).", "PBEsol+U single point with band energies, 3 runs (16 atoms, 120 k-points, spin-polarised): from 14 s (bands at 15 k-points) to 24 s (bands at 97 k-points) on 16 vCPUs (AMD EPYC), summing to 60 s.", "PBEsol+U DFPT permittivity and Born charges with their ground state (16 atoms, 60 k-points, 144-point k-mesh for the field's response in a reduced basis, spin-polarised): 3.5 min on 16 vCPUs (AMD EPYC).", "phonopy, phonon spectrum and thermal properties from given force constants (8 atoms): 3 s on 4 vCPUs (AMD EPYC).", "phonopy, phonon density of states from given force constants (8 atoms): 2 s on 4 vCPUs (AMD EPYC).", "phonopy, phonon dispersion from given force constants (8 atoms): 2 s on 4 vCPUs (AMD EPYC).", "Together these used 13 vCPU-hours."]}}